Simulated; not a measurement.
{"material": "HfGe₂ on Ga₂AsP(001)", "family": "semiconductors under one contact", "design": {"semiconductor": "Ga2AsP", "face": "(001)", "contact": "HfGe2"}, "name": "HfGe₂ on Ga₂AsP(001)", "semiconductor": "Ga2AsP", "semiconductor_face": "(001)", "contact": "HfGe2", "contact_structure": "C49", "contact_space_group": "Cmcm", "spin": "none, so any magnetic order is left out", "terminating_element": null, "segregated_element": null, "method": "Periodic cells of alternating semiconductor and contact, each with two interfaces and its own orientation of the contact, which takes the strain. The learned potential PET-MAD chose each cell's endings and arrangement. Our DFT code then relaxed all but the semiconductor's middle in r²SCAN (PAW, 480 eV). A barrier joins r²SCAN's Fermi level to the bulk's HSE06 band edges through the electrostatic potential in that middle, with spin–orbit coupling in the valence edge. It and the interface energy are means of the cell's two interfaces. The interface energy is against the bulk semiconductor and the strained contact, whose strain energy is the learned potential's, at the chemical potentials given, which are in the middle of any range that is left free, and against the pure element for any added atoms. That with no reservoir has each cell at the potentials that favour it least, of those that the two crystals allow with the difference between the two mixed elements held as given. A relaxation has settled once its forces are under 0.12 eV/Å and the next step promises under 0.03 eV, or once they are under 0.35 eV/Å and two steps have gained under 0.03 eV.", "check_against_measurements": {"summary": "The calculated electron barriers were compared with 84 published values, for cleanly laid metals and a few silicides on 16 semiconductors, and their difference between two semiconductors under one contact was 0.42 eV off (root mean square), or 0.38 eV without two partly finished cases. Diamond, SiC, GaN and ZnO were then set aside, as their barriers had been 0.6 to 1.2 eV off in separate checks of changing the contact, and on the other eleven it was 0.30 eV off, against 0.58 eV for predicting none, with barriers that were 0.16 eV too low on average, and nearly 0.4 eV on ZnS, ZnTe and CdTe. The difference between two contacts on one III–V crystal was worse than predicting none, and so was that between two nitrides or other such compounds on Si or Ge. On Ge, counting a later comparison, six of the seven contacts that were calculated under 0.35 eV measure 0.49 to 0.60. The ordered alloys, InAs, GaSb, AlSb, AlP, BP, BAs, BeTe, CdSe, the polar faces of CdS, compound contacts on any of these but Si and Ge, hole barriers, interface energies and the effect of changing the face are unchecked.", "properties": {"electron barrier": {"bar": "missed, with an error in a change of 0.42 eV, against a bar of 0.40 and 1.50 for predicting no change, once two partly finished cases are counted", "least_change_taken_as_resolved": "0.45 eV"}}, "failed": {"a barrier's change between two contacts on one III–V crystal": "an error in a change of 0.22 eV, against a bar of 0.40 and 0.17 for predicting no change", "a barrier's change between two nitrides or other such compounds on Si or Ge": "an error in a change of 0.36 eV, against a bar of 0.40 and 0.26 for predicting no change"}}, "notes": ["arsenic's chemical potential is against its layers as r²SCAN relaxed them, which lie much further apart than in grey arsenic", "every interface is clean and at 0 K; the search lets the outer 3 to 4 Å of each crystal mix, which for a reactive metal can take up most or all of the contact, as that may be only 11 Å thick", "the search is short and can miss the lowest arrangement, and the barriers have no image lowering or band bending", "the k-mesh is shifted to leave out the zone's centre, so states at a band's very edge aren't sampled; a negative barrier means that the Fermi level lies in the band, and its size is rough", "VASP supplied the band edges' small steps from the k-mesh to the true extrema, and the spin–orbit shift", "the two mixed elements' chemical potentials differ as the energies of formation of GaAs and GaP do, or as nearly as the contact allows", "Ga₂AsP is an ordered crystal, which stands for the alloy with equal parts"], "caution": "Some of these results are doubtful; see the notes after them.", "electron_barrier_eV": 1.15, "hole_barrier_eV": 0.65, "hse06_band_gap_eV": 1.81, "interface_energy_J_per_m2": 0.39, "interface_energy_with_no_reservoir_J_per_m2": 1.1, "values_are": "means over the cells", "cells_without_a_result": 0, "barrier_standard_error_eV": 0.22, "barrier_standard_error_is": "from the difference between a cell's two interfaces", "chemical_potentials_against_the_elements_eV": {"Ga": -0.44, "As": -0.44, "P": -0.59, "Hf": -0.72, "Ge": -0.36}, "cells": [{"contact_face": "(010)", "contact_strains_percent": [4.9, 3.8], "area_angstrom2": 61.8, "formula": "As20Ga36Ge40Hf24P20", "electron_barrier_eV": 1.42, "hole_barrier_eV": 0.38, "interface_energy_J_per_m2": 0.33, "k_mesh": [4, 4, 1], "largest_force_eV_per_angstrom": 0.034, "relaxation_settled": true, "thickest_mixed_layer_angstrom": 0.0, "contact_atoms": 64, "contact_atoms_over_3.6_angstrom_from_the_semiconductors": 48, "structure_from_the_learned_potential": {"lattice_angstrom": [[7.861, 0.0, 0.0], [0.0, 7.861, 0.0], [1.974, 0.014, 46.193]], "species": ["Hf", "Hf", "Hf", "Hf", "Ge", "Ge", "Ge", "Ge", "Ge", "Ge", "Ge", "Ge", "Hf", "Hf", "Hf", "Hf", "P", "P", "P", "P", "Ga", "Ga", "Ga", "Ga", "As", "As", "As", "As", "Ga", "Ga", "Ga", "Ga", "P", "P", "P", "P", "Ga", "Ga", "Ga", "Ga", "As", "As", "As", "As", "Ga", "Ga", "Ga", "Ga", "P", "P", "P", "P", "Ga", "Ga", "Ga", "Ga", "As", "As", "As", "As", "Ga", "Ga", "Ga", "Ga", "P", "P", "P", "P", "Ga", "Ga", "Ga", "Ga", "As", "As", "As", "As", "Ga", "Ga", "Ga", "Ga", "P", "P", "P", "P", "Ga", "Ga", "Ga", "Ga", "As", "As", "As", "As", "Hf", "Hf", "Hf", "Hf", "Ge", "Ge", "Ge", "Ge", "Ge", "Ge", "Ge", "Ge", "Hf", "Hf", "Hf", "Hf", "Ge", "Ge", "Ge", "Ge", "Ge", "Ge", "Ge", "Ge", "Hf", "Hf", "Hf", "Hf", "Ge", "Ge", "Ge", "Ge", "Ge", "Ge", "Ge", "Ge", "Hf", "Hf", "Hf", "Hf", "Ge", "Ge", "Ge", "Ge", "Ge", "Ge", "Ge", "Ge"], "cartesian_positions_angstrom": [[3.919, 1.954, -17.352], [3.919, 5.887, -17.352], [-0.012, 1.956, -17.352], [-0.012, 5.885, -17.352], [1.954, 7.852, -16.625], [5.888, 7.852, -16.625], [5.884, 3.921, -16.624], [1.958, 3.921, -16.624], [-0.006, 3.927, -14.866], [3.924, 7.858, -14.867], [-0.006, 7.858, -14.86], [3.924, 3.927, -14.857], [1.958, 5.894, -14.372], [1.958, 1.963, -14.372], [5.888, 1.963, -14.372], [5.889, 5.894, -14.372], [1.966, 7.86, -12.55], [1.966, 3.929, -12.549], [5.897, 7.86, -12.55], [5.897, 3.929, -12.549], [3.93, 7.858, -11.186], [3.93, 3.928, -11.186], [0.0, 7.858, -11.186], [-0.0, 3.928, -11.186], [3.931, 1.962, -9.743], [3.931, 5.893, -9.742], [0.0, 5.892, -9.742], [0.0, 1.962, -9.742], [1.966, 1.964, -8.311], [5.896, 5.895, -8.311], [5.896, 1.964, -8.311], [1.966, 5.895, -8.311], [5.895, -0.002, -6.951], [5.895, 3.929, -6.951], [1.965, 7.86, -6.951], [1.965, 3.929, -6.951], [0.0, 0.0, -5.61], [7.861, 3.931, -5.61], [3.93, 7.862, -5.61], [3.93, 3.931, -5.61], [0.0, 1.965, -4.171], [0.0, 5.896, -4.171], [3.93, 1.965, -4.171], [3.93, 5.896, -4.171], [5.896, 1.965, -2.731], [5.896, 5.896, -2.731], [1.965, 1.965, -2.731], [1.965, 5.896, -2.731], [5.896, 0.0, -1.39], [5.896, 3.931, -1.39], [1.965, 7.862, -1.39], [1.965, 3.931, -1.39], [0.0, 0.0, -0.048], [7.861, 3.931, -0.048], [3.93, 7.862, -0.048], [3.93, 3.931, -0.048], [0.0, 1.965, 1.39], [0.0, 5.896, 1.39], [3.93, 1.965, 1.39], [3.93, 5.896, 1.39], [5.896, 1.965, 2.83], [5.896, 5.896, 2.83], [1.965, 1.965, 2.83], [1.965, 5.896, 2.83], [5.896, 0.0, 4.172], [5.896, 3.931, 4.172], [1.965, 7.862, 4.172], [1.965, 3.931, 4.172], [0.0, 0.0, 5.513], [7.861, 3.931, 5.513], [3.93, 7.862, 5.513], [3.93, 3.931, 5.513], [-0.0, 1.965, 6.945], [-0.0, 5.896, 6.945], [3.929, 1.965, 6.944], [3.929, 5.896, 6.944], [1.965, 1.967, 8.393], [1.965, 5.896, 8.393], [5.895, 5.896, 8.392], [5.894, 1.967, 8.392], [5.896, 7.861, 9.729], [1.964, 3.931, 9.732], [1.964, 7.861, 9.729], [5.895, 3.931, 9.731], [3.931, 7.863, 11.08], [-0.0, 0.001, 11.081], [-0.0, 3.932, 11.083], [3.93, 3.932, 11.082], [3.926, 1.966, 12.55], [7.856, 5.898, 12.551], [3.926, 5.897, 12.55], [7.856, 1.966, 12.551], [1.96, 1.965, 14.506], [5.89, 1.965, 14.506], [5.89, 5.896, 14.506], [1.96, 5.896, 14.506], [7.856, 3.931, 14.912], [7.856, 7.862, 14.912], [3.925, 7.862, 14.912], [3.925, 3.931, 14.912], [5.892, 3.932, 16.731], [5.892, 7.862, 16.731], [1.961, 7.862, 16.731], [1.961, 3.932, 16.731], [3.924, 1.966, 17.382], [7.854, 5.896, 17.382], [7.854, 1.966, 17.382], [3.924, 5.896, 17.382], [5.889, 1.97, 19.488], [5.889, 5.9, 19.488], [1.959, 1.97, 19.488], [1.959, 5.9, 19.488], [3.926, 3.935, 19.511], [3.926, 0.005, 19.511], [7.857, 3.935, 19.511], [7.857, 0.005, 19.511], [5.89, 3.932, 21.632], [5.889, 7.863, 21.632], [1.959, 3.932, 21.632], [1.959, 7.863, 21.632], [3.927, 1.967, 22.261], [3.927, 5.898, 22.261], [7.857, 1.967, 22.261], [7.857, 5.898, 22.261], [5.894, 1.969, 23.974], [5.894, 5.9, 23.974], [1.964, 1.969, 23.974], [1.964, 5.899, 23.974], [3.927, 7.864, 24.604], [3.927, 3.934, 24.604], [7.858, 7.864, 24.604], [7.858, 3.934, 24.604], [5.893, 0.006, 26.728], [5.893, 3.937, 26.728], [1.962, 0.006, 26.728], [1.962, 3.937, 26.728], [3.93, 1.972, 26.742], [3.93, 5.903, 26.742], [7.86, 1.972, 26.742], [7.86, 5.903, 26.742]]}, "structure_relaxed_in_r2scan": {"lattice_angstrom": [[7.861, 0.0, 0.0], [0.0, 7.861, 0.0], [1.964, 0.012, 46.237]], "species": ["Hf", "Hf", "Hf", "Hf", "Ge", "Ge", "Ge", "Ge", "Ge", "Ge", "Ge", "Ge", "Hf", "Hf", "Hf", "Hf", "P", "P", "P", "P", "Ga", "Ga", "Ga", "Ga", "As", "As", "As", "As", "Ga", "Ga", "Ga", "Ga", "P", "P", "P", "P", "Ga", "Ga", "Ga", "Ga", "As", "As", "As", "As", "Ga", "Ga", "Ga", "Ga", "P", "P", "P", "P", "Ga", "Ga", "Ga", "Ga", "As", "As", "As", "As", "Ga", "Ga", "Ga", "Ga", "P", "P", "P", "P", "Ga", "Ga", "Ga", "Ga", "As", "As", "As", "As", "Ga", "Ga", "Ga", "Ga", "P", "P", "P", "P", "Ga", "Ga", "Ga", "Ga", "As", "As", "As", "As", "Hf", "Hf", "Hf", "Hf", "Ge", "Ge", "Ge", "Ge", "Ge", "Ge", "Ge", "Ge", "Hf", "Hf", "Hf", "Hf", "Ge", "Ge", "Ge", "Ge", "Ge", "Ge", "Ge", "Ge", "Hf", "Hf", "Hf", "Hf", "Ge", "Ge", "Ge", "Ge", "Ge", "Ge", "Ge", "Ge", "Hf", "Hf", "Hf", "Hf", "Ge", "Ge", "Ge", "Ge", "Ge", "Ge", "Ge", "Ge"], "cartesian_positions_angstrom": [[3.927, 1.949, -17.42], [3.927, 5.891, -17.42], [-0.003, 1.96, -17.42], [-0.003, 5.88, -17.42], [1.952, 7.85, -16.735], [5.902, 7.85, -16.735], [5.882, 3.919, -16.732], [1.972, 3.919, -16.732], [-0.004, 3.933, -14.948], [3.927, 7.863, -14.951], [-0.004, 7.864, -14.907], [3.926, 3.933, -14.902], [1.961, 5.898, -14.349], [1.962, 1.967, -14.349], [5.891, 1.967, -14.349], [5.891, 5.898, -14.349], [1.965, 7.862, -12.532], [1.962, 3.931, -12.532], [5.893, 7.862, -12.532], [5.895, 3.931, -12.532], [3.929, 7.863, -11.178], [3.929, 3.932, -11.179], [-0.002, 7.863, -11.179], [-0.002, 3.932, -11.178], [3.93, 1.967, -9.734], [3.93, 5.897, -9.735], [-0.001, 5.898, -9.735], [-0.001, 1.966, -9.734], [1.965, 1.966, -8.299], [5.895, 5.896, -8.299], [5.895, 1.966, -8.299], [1.965, 5.896, -8.299], [5.895, 0.0, -6.952], [5.895, 3.931, -6.952], [1.965, 7.862, -6.952], [1.965, 3.931, -6.952], [0.0, 0.0, -5.61], [7.861, 3.931, -5.61], [3.93, 7.862, -5.61], [3.93, 3.931, -5.61], [0.0, 1.965, -4.171], [0.0, 5.896, -4.171], [3.93, 1.965, -4.171], [3.93, 5.896, -4.171], [5.896, 1.965, -2.731], [5.896, 5.896, -2.731], [1.965, 1.965, -2.731], [1.965, 5.896, -2.731], [5.896, 0.0, -1.39], [5.896, 3.931, -1.39], [1.965, 7.862, -1.39], [1.965, 3.931, -1.39], [0.0, 0.0, -0.048], [7.861, 3.931, -0.048], [3.93, 7.862, -0.048], [3.93, 3.931, -0.048], [0.0, 1.965, 1.39], [0.0, 5.896, 1.39], [3.93, 1.965, 1.39], [3.93, 5.896, 1.39], [5.896, 1.965, 2.83], [5.896, 5.896, 2.83], [1.965, 1.965, 2.83], [1.965, 5.896, 2.83], [5.896, 0.0, 4.172], [5.896, 3.931, 4.172], [1.965, 7.862, 4.172], [1.965, 3.931, 4.172], [0.0, 0.0, 5.513], [7.861, 3.931, 5.513], [3.93, 7.862, 5.513], [3.93, 3.931, 5.513], [-0.001, 1.966, 6.958], [-0.001, 5.896, 6.958], [3.929, 1.966, 6.958], [3.929, 5.896, 6.958], [1.964, 1.966, 8.402], [1.964, 5.896, 8.402], [5.894, 5.896, 8.402], [5.894, 1.966, 8.402], [5.893, 7.862, 9.75], [1.963, 3.931, 9.75], [1.963, 7.862, 9.75], [5.893, 3.931, 9.75], [3.928, 7.862, 11.097], [-0.003, 0.0, 11.097], [-0.003, 3.931, 11.097], [3.928, 3.931, 11.097], [3.926, 1.966, 12.563], [7.857, 5.896, 12.563], [3.926, 5.896, 12.563], [7.857, 1.966, 12.563], [1.961, 1.966, 14.488], [5.892, 1.966, 14.488], [5.892, 5.897, 14.488], [1.961, 5.897, 14.488], [7.857, 3.931, 14.939], [7.857, 7.862, 14.94], [3.926, 7.862, 14.94], [3.926, 3.931, 14.94], [5.891, 3.932, 16.831], [5.891, 7.862, 16.831], [1.961, 7.862, 16.831], [1.961, 3.932, 16.831], [3.926, 1.966, 17.334], [7.856, 5.897, 17.333], [7.856, 1.966, 17.333], [3.926, 5.897, 17.334], [5.891, 1.967, 19.495], [5.891, 5.898, 19.495], [1.961, 1.967, 19.495], [1.961, 5.898, 19.495], [3.926, 3.932, 19.498], [3.926, 0.002, 19.498], [7.856, 3.932, 19.498], [7.856, 0.002, 19.498], [5.891, 3.933, 21.62], [5.891, 7.864, 21.62], [1.961, 3.933, 21.62], [1.961, 7.864, 21.62], [3.926, 1.968, 22.209], [3.926, 5.898, 22.209], [7.856, 1.968, 22.209], [7.856, 5.898, 22.209], [5.891, 1.968, 24.007], [5.891, 5.898, 24.007], [1.961, 1.968, 24.007], [1.961, 5.898, 24.007], [3.926, 7.864, 24.586], [3.926, 3.933, 24.586], [7.856, 7.864, 24.586], [7.856, 3.933, 24.586], [5.891, 0.002, 26.714], [5.891, 3.932, 26.715], [1.96, 0.002, 26.715], [1.96, 3.932, 26.715], [3.926, 1.968, 26.723], [3.926, 5.899, 26.723], [7.856, 1.968, 26.723], [7.856, 5.899, 26.723]]}}, {"contact_face": "(110)", "contact_strains_percent": [4.9, 1.4], "area_angstrom2": 61.8, "formula": "As20Ga36Ge24Hf18P20", "electron_barrier_eV": 1.06, "hole_barrier_eV": 0.75, "interface_energy_J_per_m2": 0.34, "rough_electron_barriers_at_the_semiconductors_upper_and_lower_faces_from_the_field_in_its_middle_eV": [1.29, 0.82], "k_mesh": [4, 4, 1], "largest_force_eV_per_angstrom": 0.068, "relaxation_settled": true, "thickest_mixed_layer_angstrom": 0.5, "contact_atoms": 42, "contact_atoms_over_3.6_angstrom_from_the_semiconductors": 26, "structure_from_the_learned_potential": {"lattice_angstrom": [[7.861, 0.0, 0.0], [0.0, 7.861, 0.0], [3.93, -2.256, 39.186]], "species": ["Ge", "Ge", "Ge", "Ge", "Ge", "Ge", "Ge", "Ge", "Hf", "Hf", "Hf", "Hf", "P", "P", "P", "P", "Ga", "Ga", "Ga", "Ga", "As", "As", "As", "As", "Ga", "Ga", "Ga", "Ga", "P", "P", "P", "P", "Ga", "Ga", "Ga", "Ga", "As", "As", "As", "As", "Ga", "Ga", "Ga", "Ga", "P", "P", "P", "P", "Ga", "Ga", "Ga", "Ga", "As", "As", "As", "As", "Ga", "Ga", "Ga", "Ga", "P", "P", "P", "P", "Ga", "Ga", "Ga", "Ga", "As", "As", "As", "As", "Ga", "Ga", "Ga", "Ga", "P", "P", "P", "P", "Ga", "Ga", "Ga", "Ga", "Hf", "Hf", "As", "As", "As", "As", "Hf", "Hf", "Hf", "Hf", "Ge", "Ge", "Ge", "Ge", "Ge", "Ge", "Ge", "Ge", "Hf", "Hf", "Hf", "Hf", "Ge", "Ge", "Ge", "Ge", "Ge", "Ge", "Ge", "Ge", "Hf", "Hf", "Hf", "Hf"], "cartesian_positions_angstrom": [[1.97, 7.187, -16.662], [5.901, 7.187, -16.662], [3.936, 4.241, -15.86], [0.006, 4.241, -15.86], [1.973, 2.491, -15.621], [5.903, 2.491, -15.62], [0.01, 7.559, -14.884], [3.94, 7.559, -14.884], [1.973, 5.565, -14.426], [5.904, 5.565, -14.426], [0.01, 2.222, -13.667], [3.94, 2.222, -13.667], [1.96, 0.084, -12.846], [5.89, 0.085, -12.847], [1.967, 3.852, -12.478], [5.898, 3.852, -12.479], [-0.006, 0.053, -11.333], [3.925, 0.053, -11.333], [-0.001, 3.885, -11.03], [3.93, 3.885, -11.031], [0.0, 5.965, -9.808], [3.93, 5.965, -9.808], [3.93, 1.887, -9.688], [-0.0, 1.887, -9.688], [1.965, 5.918, -8.34], [5.896, 5.918, -8.34], [1.965, 1.946, -8.26], [5.895, 1.946, -8.26], [5.895, -0.017, -6.945], [5.895, 3.947, -6.981], [1.965, 7.844, -6.945], [1.965, 3.946, -6.981], [0.0, 0.0, -5.61], [7.861, 3.931, -5.61], [3.93, 7.862, -5.61], [3.93, 3.931, -5.61], [0.0, 1.965, -4.171], [0.0, 5.896, -4.171], [3.93, 1.965, -4.171], [3.93, 5.896, -4.171], [5.896, 1.965, -2.731], [5.896, 5.896, -2.731], [1.965, 1.965, -2.731], [1.965, 5.896, -2.731], [5.896, 0.0, -1.39], [5.896, 3.931, -1.39], [1.965, 7.862, -1.39], [1.965, 3.931, -1.39], [0.0, 0.0, -0.048], [7.861, 3.931, -0.048], [3.93, 7.862, -0.048], [3.93, 3.931, -0.048], [0.0, 1.965, 1.39], [0.0, 5.896, 1.39], [3.93, 1.965, 1.39], [3.93, 5.896, 1.39], [5.896, 1.965, 2.83], [5.896, 5.896, 2.83], [1.965, 1.965, 2.83], [1.965, 5.896, 2.83], [5.896, 0.0, 4.172], [5.896, 3.931, 4.172], [1.965, 7.862, 4.172], [1.965, 3.931, 4.172], [0.0, 0.0, 5.513], [7.861, 3.931, 5.513], [3.93, 7.862, 5.513], [3.93, 3.931, 5.513], [-0.003, 2.003, 6.954], [0.001, 5.858, 6.95], [3.928, 2.003, 6.954], [3.932, 5.858, 6.95], [5.897, 5.877, 8.39], [5.893, 2.043, 8.399], [1.967, 5.877, 8.389], [1.962, 2.043, 8.399], [5.897, 0.029, 9.586], [1.967, 0.028, 9.586], [5.892, 3.947, 9.922], [1.962, 3.947, 9.922], [0.001, 7.519, 10.828], [3.931, 7.52, 10.829], [3.929, 5.038, 11.136], [-0.001, 5.037, 11.137], [5.894, 3.37, 12.564], [1.961, 3.369, 12.564], [3.931, 1.43, 12.577], [0.0, 1.428, 12.577], [5.893, 5.958, 13.063], [1.964, 5.957, 13.063], [1.968, 0.404, 14.228], [5.897, 0.404, 14.228], [0.003, 5.223, 14.886], [3.934, 5.224, 14.886], [5.901, 3.049, 15.281], [1.971, 3.049, 15.281], [0.001, 0.118, 16.103], [3.931, 0.118, 16.104], [5.899, 6.251, 16.521], [1.968, 6.249, 16.522], [0.009, 3.454, 17.029], [3.94, 3.454, 17.029], [5.897, 1.388, 17.66], [1.966, 1.389, 17.66], [3.933, 6.05, 18.45], [0.002, 6.05, 18.45], [5.899, 3.941, 18.937], [1.969, 3.941, 18.937], [3.933, 1.152, 19.649], [0.003, 1.152, 19.65], [5.9, 7.302, 19.985], [1.969, 7.302, 19.985], [3.94, 4.375, 20.712], [0.009, 4.375, 20.712], [5.899, 2.287, 21.298], [1.969, 2.287, 21.298], [3.934, 7.003, 21.931], [0.004, 7.003, 21.931]]}, "structure_relaxed_in_r2scan": {"lattice_angstrom": [[7.861, 0.0, 0.0], [0.0, 7.861, 0.0], [3.933, -2.305, 39.201]], "species": ["Ge", "Ge", "Ge", "Ge", "Ge", "Ge", "Ge", "Ge", "Hf", "Hf", "Hf", "Hf", "P", "P", "P", "P", "Ga", "Ga", "Ga", "Ga", "As", "As", "As", "As", "Ga", "Ga", "Ga", "Ga", "P", "P", "P", "P", "Ga", "Ga", "Ga", "Ga", "As", "As", "As", "As", "Ga", "Ga", "Ga", "Ga", "P", "P", "P", "P", "Ga", "Ga", "Ga", "Ga", "As", "As", "As", "As", "Ga", "Ga", "Ga", "Ga", "P", "P", "P", "P", "Ga", "Ga", "Ga", "Ga", "As", "As", "As", "As", "Ga", "Ga", "Ga", "Ga", "P", "P", "P", "P", "Ga", "Ga", "Ga", "Ga", "Hf", "Hf", "As", "As", "As", "As", "Hf", "Hf", "Hf", "Hf", "Ge", "Ge", "Ge", "Ge", "Ge", "Ge", "Ge", "Ge", "Hf", "Hf", "Hf", "Hf", "Ge", "Ge", "Ge", "Ge", "Ge", "Ge", "Ge", "Ge", "Hf", "Hf", "Hf", "Hf"], "cartesian_positions_angstrom": [[1.967, 7.174, -16.65], [5.898, 7.174, -16.65], [3.931, 4.265, -15.892], [0.001, 4.265, -15.892], [1.968, 2.444, -15.631], [5.898, 2.444, -15.631], [0.002, 7.512, -14.881], [3.932, 7.512, -14.881], [1.966, 5.522, -14.427], [5.896, 5.522, -14.427], [0.004, 2.169, -13.698], [3.934, 2.169, -13.698], [1.968, 0.104, -12.89], [5.899, 0.104, -12.89], [1.966, 3.822, -12.45], [5.897, 3.822, -12.45], [0.001, 0.09, -11.342], [3.931, 0.09, -11.342], [0.001, 3.885, -11.04], [3.932, 3.885, -11.04], [0.001, 5.984, -9.828], [3.932, 5.984, -9.828], [3.931, 1.904, -9.664], [0.001, 1.904, -9.664], [1.966, 5.931, -8.352], [5.897, 5.931, -8.352], [1.966, 1.95, -8.243], [5.896, 1.95, -8.243], [5.896, -0.016, -6.936], [5.896, 3.959, -6.974], [1.965, 7.845, -6.936], [1.966, 3.959, -6.974], [0.0, 0.0, -5.61], [7.861, 3.931, -5.61], [3.93, 7.862, -5.61], [3.93, 3.931, -5.61], [0.0, 1.965, -4.171], [0.0, 5.896, -4.171], [3.93, 1.965, -4.171], [3.93, 5.896, -4.171], [5.896, 1.965, -2.731], [5.896, 5.896, -2.731], [1.965, 1.965, -2.731], [1.965, 5.896, -2.731], [5.896, 0.0, -1.39], [5.896, 3.931, -1.39], [1.965, 7.862, -1.39], [1.965, 3.931, -1.39], [0.0, 0.0, -0.048], [7.861, 3.931, -0.048], [3.93, 7.862, -0.048], [3.93, 3.931, -0.048], [0.0, 1.965, 1.39], [0.0, 5.896, 1.39], [3.93, 1.965, 1.39], [3.93, 5.896, 1.39], [5.896, 1.965, 2.83], [5.896, 5.896, 2.83], [1.965, 1.965, 2.83], [1.965, 5.896, 2.83], [5.896, 0.0, 4.172], [5.896, 3.931, 4.172], [1.965, 7.862, 4.172], [1.965, 3.931, 4.172], [0.0, 0.0, 5.513], [7.861, 3.931, 5.513], [3.93, 7.862, 5.513], [3.93, 3.931, 5.513], [-0.0, 2.005, 6.96], [0.001, 5.868, 6.942], [3.93, 2.005, 6.96], [3.931, 5.868, 6.942], [5.897, 5.886, 8.382], [5.895, 2.061, 8.415], [1.966, 5.886, 8.382], [1.965, 2.061, 8.415], [5.897, 0.038, 9.58], [1.966, 0.038, 9.58], [5.897, 3.977, 9.92], [1.967, 3.977, 9.92], [0.001, 7.512, 10.828], [3.932, 7.513, 10.829], [3.932, 5.037, 11.184], [0.002, 5.036, 11.184], [5.899, 3.329, 12.59], [1.966, 3.329, 12.59], [3.933, 1.412, 12.594], [0.002, 1.411, 12.594], [5.898, 5.934, 13.069], [1.968, 5.934, 13.069], [1.969, 0.381, 14.198], [5.898, 0.381, 14.198], [0.004, 5.222, 14.88], [3.934, 5.222, 14.88], [5.899, 3.035, 15.3], [1.969, 3.035, 15.3], [0.003, 0.125, 16.094], [3.934, 0.125, 16.094], [5.899, 6.259, 16.543], [1.969, 6.259, 16.543], [0.003, 3.469, 17.043], [3.934, 3.469, 17.043], [5.9, 1.39, 17.654], [1.97, 1.39, 17.653], [3.934, 6.068, 18.479], [0.004, 6.068, 18.479], [5.9, 3.942, 18.956], [1.969, 3.942, 18.956], [3.934, 1.149, 19.628], [0.004, 1.149, 19.628], [5.9, 7.261, 20.033], [1.969, 7.261, 20.033], [3.934, 4.354, 20.717], [0.004, 4.354, 20.717], [5.9, 2.262, 21.286], [1.969, 2.262, 21.286], [3.936, 6.946, 21.964], [0.005, 6.946, 21.964]]}}, {"contact_face": "(010)", "contact_strains_percent": [4.9, 3.8], "area_angstrom2": 77.2, "formula": "As25Ga45Ge30Hf22P25", "electron_barrier_eV": 0.98, "hole_barrier_eV": 0.82, "interface_energy_J_per_m2": 0.48, "rough_electron_barriers_at_the_semiconductors_upper_and_lower_faces_from_the_field_in_its_middle_eV": [1.59, 0.38], "k_mesh": [4, 4, 1], "largest_force_eV_per_angstrom": 0.091, "relaxation_settled": true, "thickest_mixed_layer_angstrom": 2.0, "contact_atoms": 52, "contact_atoms_over_3.6_angstrom_from_the_semiconductors": 23, "structure_from_the_learned_potential": {"lattice_angstrom": [[-7.861, 3.931, 0.0], [-3.93, -7.861, 0.0], [3.959, 0.762, 39.42]], "species": ["Ge", "Ge", "Ge", "Ge", "Ge", "Ge", "Ge", "Ge", "Ge", "Ge", "Hf", "Hf", "Hf", "Hf", "Hf", "P", "P", "P", "P", "P", "Hf", "Hf", "Ga", "Ga", "Ga", "Ga", "Ga", "As", "As", "As", "As", "As", "Ga", "Ga", "Ga", "Ga", "Ga", "P", "P", "P", "P", "P", "Ga", "Ga", "Ga", "Ga", "Ga", "As", "As", "As", "As", "As", "Ga", "Ga", "Ga", "Ga", "Ga", "P", "P", "P", "P", "P", "Ga", "Ga", "Ga", "Ga", "Ga", "As", "As", "As", "As", "As", "Ga", "Ga", "Ga", "Ga", "Ga", "P", "P", "P", "P", "P", "Ga", "Ga", "Ga", "Ga", "Ga", "As", "As", "As", "As", "As", "Ga", "Ga", "Ga", "Ga", "Ga", "P", "P", "P", "P", "P", "Ga", "Ga", "Ga", "Ga", "Ga", "As", "As", "As", "As", "As", "Hf", "Hf", "Hf", "Hf", "Hf", "Ge", "Ge", "Ge", "Ge", "Ge", "Ge", "Ge", "Ge", "Ge", "Ge", "Hf", "Hf", "Hf", "Hf", "Hf", "Ge", "Ge", "Ge", "Ge", "Ge", "Ge", "Ge", "Ge", "Ge", "Ge", "Hf", "Hf", "Hf", "Hf", "Hf"], "cartesian_positions_angstrom": [[-1.604, 0.041, -16.267], [-4.369, 0.438, -16.263], [-7.097, 0.852, -16.232], [-7.873, -4.672, -16.221], [-5.12, -5.053, -16.22], [-2.013, -2.707, -16.206], [-10.62, -4.273, -16.201], [-7.488, -1.94, -16.176], [-4.757, -2.322, -16.171], [-10.238, -1.535, -16.144], [-3.202, -1.021, -14.152], [-5.479, 1.952, -14.15], [-4.081, -6.715, -14.112], [-8.567, -0.299, -14.099], [-6.283, -3.566, -14.044], [-6.715, -6.258, -13.466], [-8.404, 2.406, -13.467], [-6.017, -0.576, -13.166], [-8.838, -3.357, -13.136], [-3.51, -3.931, -13.142], [-10.086, -1.735, -11.57], [-2.002, -2.354, -11.523], [-3.018, 0.208, -11.477], [-0.386, 0.127, -11.411], [-7.542, -0.154, -11.358], [-7.379, -3.924, -11.234], [-4.75, -3.803, -11.056], [-3.9, 1.924, -9.915], [-7.743, 1.965, -9.889], [-4.005, -1.769, -9.795], [-7.863, -1.985, -9.754], [-4.024, -5.837, -9.64], [-5.815, 1.952, -8.365], [-1.96, -2.015, -8.351], [-6.034, -5.914, -8.268], [-9.845, -1.927, -8.244], [-5.894, -1.958, -8.236], [-9.825, -3.948, -7.002], [-1.954, -3.911, -6.945], [-5.904, -3.944, -6.95], [-5.898, 0.028, -6.966], [-1.966, -0.042, -6.993], [-7.861, -3.931, -5.61], [-7.861, 0.0, -5.61], [-3.93, -3.931, -5.61], [-3.93, 0.0, -5.61], [0.0, 0.0, -5.61], [-7.861, -1.965, -4.171], [-7.861, 1.965, -4.171], [-3.93, -1.965, -4.171], [-3.93, 1.965, -4.171], [-3.93, -5.896, -4.171], [-9.826, -1.965, -2.731], [-1.965, -1.965, -2.731], [-5.896, -1.965, -2.731], [-5.896, 1.965, -2.731], [-5.896, -5.896, -2.731], [-9.826, -3.931, -1.39], [-1.965, -3.931, -1.39], [-5.896, -3.931, -1.39], [-5.896, 0.0, -1.39], [-1.965, 0.0, -1.39], [-7.861, -3.931, -0.048], [-7.861, 0.0, -0.048], [-3.93, -3.931, -0.048], [-3.93, 0.0, -0.048], [0.0, 0.0, -0.048], [-7.861, -1.965, 1.39], [-7.861, 1.965, 1.39], [-3.93, -1.965, 1.39], [-3.93, 1.965, 1.39], [-3.93, -5.896, 1.39], [-9.826, -1.965, 2.83], [-1.965, -1.965, 2.83], [-5.896, -1.965, 2.83], [-5.896, 1.965, 2.83], [-5.896, -5.896, 2.83], [-9.826, -3.931, 4.172], [-1.965, -3.931, 4.172], [-5.896, -3.931, 4.172], [-5.896, 0.0, 4.172], [-1.965, 0.0, 4.172], [-7.861, -3.931, 5.513], [-7.861, 0.0, 5.513], [-3.93, -3.931, 5.513], [-3.93, 0.0, 5.513], [0.0, 0.0, 5.513], [-7.862, -1.966, 6.981], [-7.85, 1.966, 6.945], [-4.029, -1.954, 6.935], [-3.944, 1.964, 6.944], [-3.834, -5.909, 6.934], [-5.825, -5.895, 8.268], [-2.039, -1.964, 8.269], [-5.897, 1.967, 8.435], [-9.775, -2.012, 8.494], [-5.948, -1.915, 8.496], [-1.969, 0.001, 9.57], [-5.853, -3.998, 9.669], [-2.012, -3.863, 9.671], [-9.767, -4.003, 9.908], [-5.958, 0.077, 9.91], [-7.978, 3.508, 10.993], [-3.818, 0.438, 10.997], [-7.673, -4.687, 11.067], [-8.054, 0.766, 11.068], [-3.935, -3.933, 11.108], [-4.302, -6.687, 12.927], [-3.556, -1.15, 12.936], [-6.772, -3.512, 13.103], [-8.949, -0.399, 13.11], [-5.896, 1.973, 13.241], [-7.116, -6.257, 13.799], [-8.608, 2.346, 13.8], [-3.936, -3.917, 13.829], [-9.446, -3.16, 13.885], [-6.279, -0.751, 13.885], [-5.506, -5.106, 15.944], [-1.962, 0.015, 15.942], [-2.36, -2.732, 15.943], [-2.751, -5.49, 15.967], [-11.01, -4.313, 15.973], [-4.711, 0.407, 15.973], [-5.11, -2.337, 15.968], [-7.863, -1.953, 15.982], [-8.252, -4.704, 15.991], [-7.462, 0.805, 15.99], [-3.527, -1.172, 18.098], [-5.895, 1.975, 18.119], [-4.339, -6.666, 18.1], [-6.668, -3.528, 18.106], [-9.056, -0.378, 18.104], [-7.078, -6.286, 18.729], [-9.433, -3.136, 18.722], [-3.935, -3.916, 18.718], [-6.286, -0.773, 18.726], [-0.783, -1.561, 18.713], [-4.722, 0.404, 20.459], [-11.012, -4.309, 20.434], [-5.506, -5.095, 20.435], [-7.858, -1.948, 20.436], [-2.36, -2.733, 20.432], [-8.256, -4.705, 21.07], [-2.751, -5.469, 21.053], [-5.113, -2.333, 21.095], [-7.47, 0.798, 21.089], [-1.977, -0.011, 21.069]]}, "structure_relaxed_in_r2scan": {"lattice_angstrom": [[-7.861, 3.931, 0.0], [-3.93, -7.861, 0.0], [3.965, 0.76, 39.497]], "species": ["Ge", "Ge", "Ge", "Ge", "Ge", "Ge", "Ge", "Ge", "Ge", "Ge", "Hf", "Hf", "Hf", "Hf", "Hf", "P", "P", "P", "P", "P", "Hf", "Hf", "Ga", "Ga", "Ga", "Ga", "Ga", "As", "As", "As", "As", "As", "Ga", "Ga", "Ga", "Ga", "Ga", "P", "P", "P", "P", "P", "Ga", "Ga", "Ga", "Ga", "Ga", "As", "As", "As", "As", "As", "Ga", "Ga", "Ga", "Ga", "Ga", "P", "P", "P", "P", "P", "Ga", "Ga", "Ga", "Ga", "Ga", "As", "As", "As", "As", "As", "Ga", "Ga", "Ga", "Ga", "Ga", "P", "P", "P", "P", "P", "Ga", "Ga", "Ga", "Ga", "Ga", "As", "As", "As", "As", "As", "Ga", "Ga", "Ga", "Ga", "Ga", "P", "P", "P", "P", "P", "Ga", "Ga", "Ga", "Ga", "Ga", "As", "As", "As", "As", "As", "Hf", "Hf", "Hf", "Hf", "Hf", "Ge", "Ge", "Ge", "Ge", "Ge", "Ge", "Ge", "Ge", "Ge", "Ge", "Hf", "Hf", "Hf", "Hf", "Hf", "Ge", "Ge", "Ge", "Ge", "Ge", "Ge", "Ge", "Ge", "Ge", "Ge", "Hf", "Hf", "Hf", "Hf", "Hf"], "cartesian_positions_angstrom": [[-1.632, 0.022, -16.286], [-4.392, 0.452, -16.268], [-7.13, 0.845, -16.251], [-7.877, -4.686, -16.24], [-5.148, -5.059, -16.243], [-2.014, -2.717, -16.22], [-10.65, -4.269, -16.2], [-7.492, -1.952, -16.186], [-4.785, -2.32, -16.184], [-10.248, -1.556, -16.148], [-3.207, -1.035, -14.161], [-5.51, 1.959, -14.165], [-4.138, -6.716, -14.126], [-8.568, -0.298, -14.122], [-6.305, -3.583, -14.077], [-6.721, -6.264, -13.462], [-8.419, 2.41, -13.416], [-6.041, -0.553, -13.15], [-8.823, -3.344, -13.114], [-3.515, -3.95, -13.14], [-10.058, -1.734, -11.512], [-2.069, -2.344, -11.5], [-2.918, 0.251, -11.509], [-0.333, 0.091, -11.4], [-7.583, -0.116, -11.368], [-7.362, -3.91, -11.203], [-4.733, -3.823, -11.035], [-3.902, 1.908, -9.909], [-7.735, 1.968, -9.879], [-4.005, -1.798, -9.756], [-7.849, -1.966, -9.727], [-4.021, -5.85, -9.625], [-5.812, 1.956, -8.36], [-1.924, -2.03, -8.359], [-6.047, -5.925, -8.256], [-9.84, -1.925, -8.236], [-5.896, -1.936, -8.207], [-9.824, -3.944, -6.99], [-1.948, -3.912, -6.935], [-5.904, -3.941, -6.947], [-5.896, 0.04, -6.947], [-1.966, -0.05, -6.983], [-7.861, -3.931, -5.61], [-7.861, 0.0, -5.61], [-3.93, -3.931, -5.61], [-3.93, 0.0, -5.61], [0.0, 0.0, -5.61], [-7.861, -1.965, -4.171], [-7.861, 1.965, -4.171], [-3.93, -1.965, -4.171], [-3.93, 1.965, -4.171], [-3.93, -5.896, -4.171], [-9.826, -1.965, -2.731], [-1.965, -1.965, -2.731], [-5.896, -1.965, -2.731], [-5.896, 1.965, -2.731], [-5.896, -5.896, -2.731], [-9.826, -3.931, -1.39], [-1.965, -3.931, -1.39], [-5.896, -3.931, -1.39], [-5.896, 0.0, -1.39], [-1.965, 0.0, -1.39], [-7.861, -3.931, -0.048], [-7.861, 0.0, -0.048], [-3.93, -3.931, -0.048], [-3.93, 0.0, -0.048], [0.0, 0.0, -0.048], [-7.861, -1.965, 1.39], [-7.861, 1.965, 1.39], [-3.93, -1.965, 1.39], [-3.93, 1.965, 1.39], [-3.93, -5.896, 1.39], [-9.826, -1.965, 2.83], [-1.965, -1.965, 2.83], [-5.896, -1.965, 2.83], [-5.896, 1.965, 2.83], [-5.896, -5.896, 2.83], [-9.826, -3.931, 4.172], [-1.965, -3.931, 4.172], [-5.896, -3.931, 4.172], [-5.896, 0.0, 4.172], [-1.965, 0.0, 4.172], [-7.861, -3.931, 5.513], [-7.861, 0.0, 5.513], [-3.93, -3.931, 5.513], [-3.93, 0.0, 5.513], [0.0, 0.0, 5.513], [-7.862, -1.965, 6.976], [-7.858, 1.969, 6.937], [-4.041, -1.952, 6.92], [-3.938, 1.961, 6.936], [-3.824, -5.909, 6.92], [-5.812, -5.906, 8.249], [-2.055, -1.956, 8.251], [-5.899, 1.966, 8.42], [-9.774, -2.014, 8.49], [-5.952, -1.914, 8.493], [-1.97, 0.001, 9.553], [-5.839, -4.01, 9.631], [-2.034, -3.853, 9.632], [-9.761, -4.007, 9.882], [-5.971, 0.08, 9.887], [-7.968, 3.487, 10.969], [-3.831, 0.454, 10.97], [-7.655, -4.667, 11.021], [-8.078, 0.743, 11.021], [-3.937, -3.931, 11.09], [-4.267, -6.748, 12.933], [-3.603, -1.094, 12.941], [-6.798, -3.545, 13.077], [-8.939, -0.366, 13.082], [-5.903, 1.975, 13.329], [-7.114, -6.269, 13.838], [-8.619, 2.36, 13.839], [-3.938, -3.917, 13.812], [-9.416, -3.141, 13.926], [-6.32, -0.771, 13.922], [-5.502, -5.109, 15.953], [-1.97, 0.014, 15.954], [-2.372, -2.73, 15.952], [-2.763, -5.489, 15.967], [-11.019, -4.318, 15.993], [-4.718, 0.408, 15.992], [-5.113, -2.347, 15.965], [-7.867, -1.956, 16.007], [-8.254, -4.709, 16.011], [-7.48, 0.792, 16.009], [-3.531, -1.178, 18.104], [-5.904, 1.969, 18.124], [-4.347, -6.656, 18.105], [-6.671, -3.521, 18.12], [-9.064, -0.378, 18.12], [-7.087, -6.276, 18.699], [-9.444, -3.138, 18.686], [-3.938, -3.916, 18.735], [-6.291, -0.771, 18.69], [-0.796, -1.564, 18.692], [-4.726, 0.394, 20.508], [-11.017, -4.318, 20.493], [-5.52, -5.102, 20.51], [-7.863, -1.951, 20.482], [-2.359, -2.738, 20.509], [-8.269, -4.698, 21.138], [-2.76, -5.497, 21.118], [-5.118, -2.348, 21.169], [-7.464, 0.791, 21.179], [-1.977, -0.005, 21.149]]}}], "notes_on_the_results": {"notes": ["in cells 1, 2 and 3 the two interfaces together are rich in the semiconductor's anions, as the search could choose among a face's endings and add atoms; a real contact with fewer to draw on could have another barrier", "in 1 of its 3 cells the two crystals have mixed, so the interface isn't abrupt: the barrier there is that of the mixed layer found, and not of the contact's own crystal and face, and the interface energy includes the heat of that reaction, as far as this thin cell and short search let it go", "the search could add or remove atoms at the chemical potentials given, as if from a reservoir, and the interface energy includes what that gained; had the two crystals been their only source, with pure elements left over or the alloy's proportions shifted, the same cells would give 1.10 J/m², or less if those elements reacted in turn", "along (001) this ordered alloy is a stack of pure planes, and the search tried only three of each face's four endings, so which parent compound's layer meets the contact, and a surplus of up to a plane, may come from that limit or from only a slight preference"]}, "run_times": ["structure search with the learned potential PET-MAD, 3 runs (118 to 147 atoms): 655 to 1,031 s each on 16 vCPUs (AMD EPYC).", "r²SCAN relaxation in our DFT code, 3 runs (118 to 147 atoms): 114 to 223 s each on 16 vCPUs (AMD EPYC).", "r²SCAN single point in our DFT code (140 atoms): 4,600 s on 16 vCPUs (Intel Xeon).", "r²SCAN single point in our DFT code (118 atoms): 193 s on 16 vCPUs (AMD EPYC).", "r²SCAN single point in our DFT code (147 atoms): 341 s on 60 vCPUs (Intel Xeon)."]}